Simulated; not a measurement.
{"series": "Wet etching by HF, with no further water molecules: In(OH)₂(H₂O) bound to an element of group V", "what_changes": "the group that leaves", "about": "These values are gathered from the members' own records, and the series may have further members that aren't given here. A pair of members is compared in the methods that have both. The methods disagree on it if two put it in opposite orders, each by more than any stated margin, and it's otherwise too close to tell if one is within that margin. Signs are counted likewise. A percentage is null where the mean size is within the margin. Agreement between methods doesn't show that they're right.", "quantities": [{"quantity": "the free-energy barrier at 25 °C, in kJ/mol, as the largest rise from the separate reactants, their complex or an intermediate", "methods_and_checks": ["Each cluster is a free molecule, whose name gives the bond that breaks after a dash, or as atoms 1 and 2 of its SMILES, and one step's rate isn't a film's etch rate. The functionals' values are def2-TZVPD single points by PySCF 2.15.1, in SMD water unless another continuum is named, on B3LYP-D4's structures, which a learned potential proposed, and with B3LYP-D4's vibrations. Any CCSD(T) is Psi4 1.11's DLPNO, with MP2's correction to the basis limit and ωB97M-V's solvation. The separate reactants are the cluster alone, and the etchant with its waters, each at 1 mol/L but for water, which is pure. Every method's barrier is along the path whose top is the lowest found by ωB97M-V, though it may start from a minimum beside that path, and every method's highest free energy is on that same path, which needn't be the lowest by the other methods. These calculations missed their check against measurements. ωB97M-V's barriers are 13 kJ/mol (17%) off on average for molecules in water, and order 49 of 53 clearly different pairs rightly, but its differences are about as far off as the measured ones are large. Against films' etch rates it's 27 kJ/mol (30%) off for Si, Ge and their compounds, and 44 (54%) too low for metals' oxides. It orders only 24 of 35 clear pairs of films rightly, and wrongly makes nitride faster than silica in dilute HF, and Ge slower than Si in H₂O₂.", "A metal starts with at most four neighbours here, fewer than it has in many solids, and so may react far more easily than its film. Its levels include its uptake of water, which is taken to be fast, so they aren't like for like with a nonmetal's. It can take up only the case's own few waters, which it shares with any second metal, so it may still have too few."], "members": [{"member": "In(OH)₂(H₂O)–PH₂", "note": "Binding first.", "ωB97M-V": 110.3, "PBE0-D3(BJ)": 91.9, "r²SCAN-D4": 95.0, "LC-ωPBE-D3(BJ)": 91.2, "CCSD(T)": 111.9, "ωB97M-V in C-PCM": 121.6}, {"member": "In(OH)₂(H₂O)–AsH₂", "note": "Binding first.", "ωB97M-V": 118.8, "PBE0-D3(BJ)": 102.9, "r²SCAN-D4": 107.6, "LC-ωPBE-D3(BJ)": 98.3, "CCSD(T)": 124.3, "ωB97M-V in C-PCM": 147.3}], "agreement": {"margin": 4.0, "all methods": {"on_each_member's_sign": {"agree": 2, "disagree": 0}, "on_each_pair's_order": {"agree": 1, "disagree": 0}}, "PBE0-D3(BJ) against ωB97M-V": {"on_each_member's_sign": {"agree": 2, "disagree": 0}, "on_each_pair's_order": {"agree": 1, "disagree": 0}, "mean_difference": -17.1, "mean_absolute_difference_as_percent_of_the_mean_size": 15.0, "mean_absolute_difference_in_changes_between_members_as_percent_of_their_mean_size": 29.4}, "r²SCAN-D4 against ωB97M-V": {"on_each_member's_sign": {"agree": 2, "disagree": 0}, "on_each_pair's_order": {"agree": 1, "disagree": 0}, "mean_difference": -13.2, "mean_absolute_difference_as_percent_of_the_mean_size": 11.6, "mean_absolute_difference_in_changes_between_members_as_percent_of_their_mean_size": 48.2}, "LC-ωPBE-D3(BJ) against ωB97M-V": {"on_each_member's_sign": {"agree": 2, "disagree": 0}, "on_each_pair's_order": {"agree": 1, "disagree": 0}, "mean_difference": -19.8, "mean_absolute_difference_as_percent_of_the_mean_size": 17.3, "mean_absolute_difference_in_changes_between_members_as_percent_of_their_mean_size": 16.5}, "CCSD(T) against ωB97M-V": {"on_each_member's_sign": {"agree": 2, "disagree": 0}, "on_each_pair's_order": {"agree": 1, "disagree": 0}, "mean_difference": 3.55, "mean_absolute_difference_as_percent_of_the_mean_size": 3.1, "mean_absolute_difference_in_changes_between_members_as_percent_of_their_mean_size": 45.9}, "ωB97M-V in C-PCM against ωB97M-V": {"on_each_member's_sign": {"agree": 2, "disagree": 0}, "on_each_pair's_order": {"agree": 1, "disagree": 0}, "mean_difference": 19.9, "mean_absolute_difference_as_percent_of_the_mean_size": 17.4, "mean_absolute_difference_in_changes_between_members_as_percent_of_their_mean_size": 202.4}}}, {"quantity": "the path's highest free energy above the separate reactants at 25 °C, in kJ/mol", "methods_and_checks": ["Each cluster is a free molecule, whose name gives the bond that breaks after a dash, or as atoms 1 and 2 of its SMILES, and one step's rate isn't a film's etch rate. The functionals' values are def2-TZVPD single points by PySCF 2.15.1, in SMD water unless another continuum is named, on B3LYP-D4's structures, which a learned potential proposed, and with B3LYP-D4's vibrations. Any CCSD(T) is Psi4 1.11's DLPNO, with MP2's correction to the basis limit and ωB97M-V's solvation. The separate reactants are the cluster alone, and the etchant with its waters, each at 1 mol/L but for water, which is pure. Every method's barrier is along the path whose top is the lowest found by ωB97M-V, though it may start from a minimum beside that path, and every method's highest free energy is on that same path, which needn't be the lowest by the other methods. These calculations missed their check against measurements. ωB97M-V's barriers are 13 kJ/mol (17%) off on average for molecules in water, and order 49 of 53 clearly different pairs rightly, but its differences are about as far off as the measured ones are large. Against films' etch rates it's 27 kJ/mol (30%) off for Si, Ge and their compounds, and 44 (54%) too low for metals' oxides. It orders only 24 of 35 clear pairs of films rightly, and wrongly makes nitride faster than silica in dilute HF, and Ge slower than Si in H₂O₂.", "A metal starts with at most four neighbours here, fewer than it has in many solids, and so may react far more easily than its film. Its levels include its uptake of water, which is taken to be fast, so they aren't like for like with a nonmetal's. It can take up only the case's own few waters, which it shares with any second metal, so it may still have too few."], "members": [{"member": "In(OH)₂(H₂O)–PH₂", "ωB97M-V": 60.7, "PBE0-D3(BJ)": 47.3, "r²SCAN-D4": 41.4, "LC-ωPBE-D3(BJ)": 42.7, "CCSD(T)": 69.0, "ωB97M-V in C-PCM": 65.8}, {"member": "In(OH)₂(H₂O)–AsH₂", "ωB97M-V": 67.5, "PBE0-D3(BJ)": 56.4, "r²SCAN-D4": 52.4, "LC-ωPBE-D3(BJ)": 48.0, "CCSD(T)": 79.9, "ωB97M-V in C-PCM": 89.5}], "agreement": {"margin": 4.0, "all methods": {"on_each_member's_sign": {"agree": 2, "disagree": 0}, "on_each_pair's_order": {"agree": 1, "disagree": 0}}, "PBE0-D3(BJ) against ωB97M-V": {"on_each_member's_sign": {"agree": 2, "disagree": 0}, "on_each_pair's_order": {"agree": 1, "disagree": 0}, "mean_difference": -12.3, "mean_absolute_difference_as_percent_of_the_mean_size": 19.1, "mean_absolute_difference_in_changes_between_members_as_percent_of_their_mean_size": 33.8}, "r²SCAN-D4 against ωB97M-V": {"on_each_member's_sign": {"agree": 2, "disagree": 0}, "on_each_pair's_order": {"agree": 1, "disagree": 0}, "mean_difference": -17.2, "mean_absolute_difference_as_percent_of_the_mean_size": 26.8, "mean_absolute_difference_in_changes_between_members_as_percent_of_their_mean_size": 61.8}, "LC-ωPBE-D3(BJ) against ωB97M-V": {"on_each_member's_sign": {"agree": 2, "disagree": 0}, "on_each_pair's_order": {"agree": 1, "disagree": 0}, "mean_difference": -18.8, "mean_absolute_difference_as_percent_of_the_mean_size": 29.3, "mean_absolute_difference_in_changes_between_members_as_percent_of_their_mean_size": 22.1}, "CCSD(T) against ωB97M-V": {"on_each_member's_sign": {"agree": 2, "disagree": 0}, "on_each_pair's_order": {"agree": 1, "disagree": 0}, "mean_difference": 10.4, "mean_absolute_difference_as_percent_of_the_mean_size": 16.1, "mean_absolute_difference_in_changes_between_members_as_percent_of_their_mean_size": 60.3}, "ωB97M-V in C-PCM against ωB97M-V": {"on_each_member's_sign": {"agree": 2, "disagree": 0}, "on_each_pair's_order": {"agree": 1, "disagree": 0}, "mean_difference": 13.5, "mean_absolute_difference_as_percent_of_the_mean_size": 21.1, "mean_absolute_difference_in_changes_between_members_as_percent_of_their_mean_size": 248.5}}}, {"quantity": "the free energy of the whole reaction with the neutral reagent, between separate molecules with no explicit water at 25 °C, in kJ/mol", "methods_and_checks": ["Each cluster is a free molecule, whose name gives the bond that breaks after a dash, or as atoms 1 and 2 of its SMILES, and one step's rate isn't a film's etch rate. The functionals' values are def2-TZVPD single points by PySCF 2.15.1, in SMD water unless another continuum is named, on B3LYP-D4's structures, which a learned potential proposed, and with B3LYP-D4's vibrations. Any CCSD(T) is Psi4 1.11's DLPNO, with MP2's correction to the basis limit and ωB97M-V's solvation. The separate reactants are the cluster alone, and the etchant with its waters, each at 1 mol/L but for water, which is pure.", "Against eight measured equilibria, ωB97M-V's net reactions are 28 kJ/mol (109%) too favourable for the four in which HF replaces a borate's OH, and 6 (47%) off on average for the rest.", "Against the NBS tables (Wagman et al., J. Phys. Chem. Ref. Data 11, Suppl. 2, 1982), ωB97M-V in SMD hydrates a lone HF 14 kJ/mol (43%) too weakly, and a water 4 kJ/mol (16%) too strongly, which by itself makes the side with HF too high."], "members": [{"member": "In(OH)₂(H₂O)–PH₂", "ωB97M-V": -19.4, "PBE0-D3(BJ)": -7.4, "r²SCAN-D4": -18.3, "LC-ωPBE-D3(BJ)": -23.5, "CCSD(T)": -17.1, "ωB97M-V in C-PCM": -15.3}, {"member": "In(OH)₂(H₂O)–AsH₂", "ωB97M-V": -2.2, "PBE0-D3(BJ)": 9.6, "r²SCAN-D4": -1.9, "LC-ωPBE-D3(BJ)": -8.7, "CCSD(T)": 0.4, "ωB97M-V in C-PCM": 1.5}], "agreement": {"margin": 4.0, "all methods": {"on_each_member's_sign": {"agree": 1, "disagree": 1}, "on_each_pair's_order": {"agree": 1, "disagree": 0}}, "PBE0-D3(BJ) against ωB97M-V": {"on_each_member's_sign": {"agree": 1, "disagree": 0, "too_close_to_tell": 1}, "on_each_pair's_order": {"agree": 1, "disagree": 0}, "mean_difference": 11.9, "mean_absolute_difference_as_percent_of_the_mean_size": 110.2, "mean_absolute_difference_in_changes_between_members_as_percent_of_their_mean_size": 1.2}, "r²SCAN-D4 against ωB97M-V": {"on_each_member's_sign": {"agree": 1, "disagree": 0, "too_close_to_tell": 1}, "on_each_pair's_order": {"agree": 1, "disagree": 0}, "mean_difference": 0.7, "mean_absolute_difference_as_percent_of_the_mean_size": 6.5, "mean_absolute_difference_in_changes_between_members_as_percent_of_their_mean_size": 4.7}, "LC-ωPBE-D3(BJ) against ωB97M-V": {"on_each_member's_sign": {"agree": 1, "disagree": 0, "too_close_to_tell": 1}, "on_each_pair's_order": {"agree": 1, "disagree": 0}, "mean_difference": -5.3, "mean_absolute_difference_as_percent_of_the_mean_size": 49.1, "mean_absolute_difference_in_changes_between_members_as_percent_of_their_mean_size": 14.0}, "CCSD(T) against ωB97M-V": {"on_each_member's_sign": {"agree": 1, "disagree": 0, "too_close_to_tell": 1}, "on_each_pair's_order": {"agree": 1, "disagree": 0}, "mean_difference": 2.45, "mean_absolute_difference_as_percent_of_the_mean_size": 22.7, "mean_absolute_difference_in_changes_between_members_as_percent_of_their_mean_size": 1.7}, "ωB97M-V in C-PCM against ωB97M-V": {"on_each_member's_sign": {"agree": 1, "disagree": 0, "too_close_to_tell": 1}, "on_each_pair's_order": {"agree": 1, "disagree": 0}, "mean_difference": 3.9, "mean_absolute_difference_as_percent_of_the_mean_size": 36.1, "mean_absolute_difference_in_changes_between_members_as_percent_of_their_mean_size": 2.3}}}]}